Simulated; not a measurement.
{"series": "CCCHCC* → CHCC* + C2*, on the clean faces of conductors", "what_changes": "the face", "about": "These values are gathered from the members' own records, and the series may have further members that aren't given here. A pair of members is compared in the methods that have both. The methods disagree on it if two put it in opposite orders, each by more than any stated margin, and it's otherwise too close to tell if one is within that margin. Signs are counted likewise. A percentage is null where the mean size is within the margin. Agreement between methods doesn't show that they're right.", "quantities": [{"quantity": "the reaction's energy, in eV", "methods_and_checks": ["Plane-wave PAW DFT. rev-vdW-DF2 made the structures and vibrations, from starts that learned potentials proposed, and r²SCAN+rVV10, optB88-vdW and RPBE are single points on those structures. optB88-vdW is close kin to rev-vdW-DF2, so their agreement shows little, and RPBE has no dispersion, so it binds large fragments too weakly. A star marks what is adsorbed. Each fragment is alone in its cell on a clean face, where a film that grows is crowded and rough. Energies are electronic, with no zero-point energy unless they say so. Against 9 binding energies of H, O and small molecules on Ru, Rh and Ir, derived from measurements, the mean absolute error was 0.33 eV (29% of the mean size) in rev-vdW-DF2, 0.49 (43%) in r²SCAN+rVV10, 0.33 (29%) in optB88-vdW and 0.29 (25%) in RPBE. In rev-vdW-DF2, all of them were too strong. RPBE's error is mostly that of NH₃ and two alkanes, which it binds too weakly or not at all. In rev-vdW-DF2, 7 differences between them of over 0.2 eV (0.61 on average) were 25% off, and 100% had the right sign. So rev-vdW-DF2 missed our pass mark (0.2 eV and 25%, with differences under 50% off and 85% right in sign). Trends between faces are barely tested. No measured case had a halogen, a precursor or a large ligand, or was on Mo or a compound."], "members": [{"member": "NiAl(110)", "rev-vdW-DF2": 0.43, "r²SCAN+rVV10": 0.34, "optB88-vdW": 0.31, "RPBE": 0.55}, {"member": "RhAl(110)", "rev-vdW-DF2": 0.77, "r²SCAN+rVV10": 0.61, "optB88-vdW": 0.74, "RPBE": 0.91}, {"member": "ScSi(010)", "rev-vdW-DF2": -0.17, "r²SCAN+rVV10": -0.28, "optB88-vdW": -0.17, "RPBE": -0.07}, {"member": "θ-CuAl₂(001)", "note": "CHCC* moves an atom of the slab by 0.84 Å, so it doesn't simply lie on the face as that was cut.", "rev-vdW-DF2": 0.0, "r²SCAN+rVV10": 0.17, "optB88-vdW": -0.15, "RPBE": 0.15}], "agreement": {"margin": 0.05, "all methods but RPBE": {"on_each_member's_sign": {"agree": 3, "disagree": 1}, "on_each_pair's_order": {"agree": 5, "disagree": 0, "too_close_to_tell": 1}}, "all methods": {"on_each_member's_sign": {"agree": 3, "disagree": 1}, "on_each_pair's_order": {"agree": 5, "disagree": 0, "too_close_to_tell": 1}}, "r²SCAN+rVV10 against rev-vdW-DF2": {"on_each_member's_sign": {"agree": 3, "disagree": 0, "too_close_to_tell": 1}, "on_each_pair's_order": {"agree": 6, "disagree": 0}, "mean_difference": -0.0475, "mean_absolute_difference_as_percent_of_the_mean_size": 38.7, "mean_absolute_difference_in_changes_between_members_as_percent_of_their_mean_size": 31.1}, "optB88-vdW against rev-vdW-DF2": {"on_each_member's_sign": {"agree": 3, "disagree": 0, "too_close_to_tell": 1}, "on_each_pair's_order": {"agree": 5, "disagree": 0, "too_close_to_tell": 1}, "mean_difference": -0.075, "mean_absolute_difference_as_percent_of_the_mean_size": 21.9, "mean_absolute_difference_in_changes_between_members_as_percent_of_their_mean_size": 16.6}, "RPBE against rev-vdW-DF2": {"on_each_member's_sign": {"agree": 3, "disagree": 0, "too_close_to_tell": 1}, "on_each_pair's_order": {"agree": 6, "disagree": 0}, "mean_difference": 0.128, "mean_absolute_difference_as_percent_of_the_mean_size": 37.2, "mean_absolute_difference_in_changes_between_members_as_percent_of_their_mean_size": 5.2}}}, {"quantity": "the barrier, as the rise from the reactants to the highest of them, the top and the products, in eV", "methods_and_checks": ["Plane-wave PAW DFT. rev-vdW-DF2 made the structures and vibrations, from starts that learned potentials proposed, and r²SCAN+rVV10, optB88-vdW and RPBE are single points on those structures. optB88-vdW is close kin to rev-vdW-DF2, so their agreement shows little, and RPBE has no dispersion, so it binds large fragments too weakly. A star marks what is adsorbed. Each fragment is alone in its cell on a clean face, where a film that grows is crowded and rough. Energies are electronic, with no zero-point energy unless they say so. Against 15 barriers of small molecules on Ru, Rh, Ir and NiAl, derived from measurements (three are those of functionals that match molecular beams, one of them RPBE), the mean absolute error was 0.41 eV (46% of the mean size) in rev-vdW-DF2, 0.50 (55%) in r²SCAN+rVV10, 0.35 (39%) in optB88-vdW and 0.16 (18%) in RPBE. On average rev-vdW-DF2 put the 7 from the gas 0.56 eV (77%) too low, the 5 splittings on the surface 0.29 eV (31%) too low and the 3 recombinations 0.28 eV (22%) too high. In rev-vdW-DF2, 29 differences between them of over 0.2 eV (0.87 on average) were 58% off, and 86% had the right sign. So rev-vdW-DF2 missed our pass mark (0.2 eV and 25%, with differences under 50% off and 85% right in sign). RPBE met it. Trends between faces are barely tested. No measured case had a halogen, a precursor or a large ligand, or was on Mo or a silicide."], "members": [{"member": "NiAl(110)", "rev-vdW-DF2": 1.71, "r²SCAN+rVV10": 1.71, "optB88-vdW": 1.65, "RPBE": 1.73}, {"member": "RhAl(110)", "rev-vdW-DF2": 1.85, "r²SCAN+rVV10": 1.85, "optB88-vdW": 1.87, "RPBE": 2.01}, {"member": "ScSi(010)", "rev-vdW-DF2": 1.14, "r²SCAN+rVV10": 1.15, "optB88-vdW": 1.2, "RPBE": 1.33}, {"member": "θ-CuAl₂(001)", "note": "CHCC* moves an atom of the slab by 0.84 Å, so it doesn't simply lie on the face as that was cut.", "rev-vdW-DF2": 0.74, "r²SCAN+rVV10": 0.77, "optB88-vdW": 0.67, "RPBE": 1.02}], "agreement": {"margin": 0.05, "all methods but RPBE": {"on_each_member's_sign": {"agree": 4, "disagree": 0}, "on_each_pair's_order": {"agree": 6, "disagree": 0}}, "all methods": {"on_each_member's_sign": {"agree": 4, "disagree": 0}, "on_each_pair's_order": {"agree": 6, "disagree": 0}}, "r²SCAN+rVV10 against rev-vdW-DF2": {"on_each_member's_sign": {"agree": 4, "disagree": 0}, "on_each_pair's_order": {"agree": 6, "disagree": 0}, "mean_difference": 0.01, "mean_absolute_difference_as_percent_of_the_mean_size": 0.7, "mean_absolute_difference_in_changes_between_members_as_percent_of_their_mean_size": 2.6}, "optB88-vdW against rev-vdW-DF2": {"on_each_member's_sign": {"agree": 4, "disagree": 0}, "on_each_pair's_order": {"agree": 6, "disagree": 0}, "mean_difference": -0.0125, "mean_absolute_difference_as_percent_of_the_mean_size": 3.9, "mean_absolute_difference_in_changes_between_members_as_percent_of_their_mean_size": 12.1}, "RPBE against rev-vdW-DF2": {"on_each_member's_sign": {"agree": 4, "disagree": 0}, "on_each_pair's_order": {"agree": 6, "disagree": 0}, "mean_difference": 0.162, "mean_absolute_difference_as_percent_of_the_mean_size": 11.9, "mean_absolute_difference_in_changes_between_members_as_percent_of_their_mean_size": 20.8}}}]}